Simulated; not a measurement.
{"formula": "SrCrSeO6", "space_group": "C2", "property": "effective masses", "method": {"name": "r²SCAN without spin–orbit coupling or phonons, as the bare bands' conductivity masses, averaged over each edge's carriers at 300 K", "program": "The DFT code and BoltzTraP2 26.3.1", "known_error": "We have no test on magnets or on bands as narrow as its electrons' and holes', whose masses depend strongly on the functional, and whose real carriers often hop as small polarons."}, "notes": ["A carrier's mass is the harmonic mean over directions.", "The distance to the next band is the least at one k-point, among the states within 0.1 eV of the edge.", "The masses are averaged over magnetic domains.", "The moments are held in their order, which a real crystal may have lost at 300 K. Another order, even of nearly the same energy, can halve or double a heavy mass.", "Values are capped at 50 mₑ. A heavier mass is only rough, and the interpolation's noise can make it far too light.", "The remaining notes are on the crystal's structure and ground state.", "r²SCAN can choose the wrong magnetic order, or give one to a crystal that really has none."], "caution": "Some of these results are doubtful; see the notes after them.", "structure": {"cell": {"a": 5.018, "b": 8.44, "c": 5.384, "beta": 91.48}, "sites": [["Sr", "2a", 0, 0, 0], ["Cr", "2b", 0, 0.6734, 0.5], ["Se", "2b", 0, 0.33, 0.5], ["O", "4c", 0.1173, 0.4889, 0.6909], ["O", "4c", 0.1805, 0.1914, 0.6916], ["O", "4c", 0.2051, 0.8041, 0.6961]], "relaxed_in": "r²SCAN", "starting_structure": "a calculated one from the Alexandria database"}, "values": {"electron_mass_mₑ": 23, "electron_masses_by_direction_mₑ": {"at 19° from the normal to the bc plane": 11, "at 19° from c": 35, "along b": "over 50"}, "electron_density_of_states_mass_mₑ": 16, "effective_density_of_conduction_states_at_300_K_per_cm3": 1.6e+21, "distance_to_the_next_conduction_band_of_its_spin_eV": 1.04, "hole_mass_mₑ": 9.2, "hole_masses_by_direction_mₑ": {"along b": 5.5, "at 4° from the normal to the bc plane": 11, "at 4° from c": 18}, "hole_density_of_states_mass_mₑ": 11, "effective_density_of_valence_states_at_300_K_per_cm3": 8.6e+20, "distance_to_the_next_valence_band_of_its_spin_eV": 0.2}, "ground_state": {"method": "r²SCAN", "program": "dft", "energy_above_hull_meV_per_atom": 125, "magnetic_order": "antiferromagnetic"}, "notes_on_the_results": {"notes": ["Electrons: 11.2 mₑ at 19° from the normal to the bc plane, 34.7 at 19° from c and 79 along b, with a harmonic mean of 23.0. Their density-of-states mass, with all bands and valleys, is 16.2 mₑ. At the edge's own wavevector, the next band of its spin lies 1.28 eV higher. Among the states within 0.1 eV of the edge, that vertical distance falls to about 1.04 eV.", "The gap of these bands, 0.96 eV, is well under HSE06's, 2.88, but HSE06 can overstate the gaps of such compounds, so either may be the nearer.", "The magnetic cell is twice as large as the crystal's primitive cell. That folds the bands, so the next band can be the same one, brought from another wavevector.", "The remaining notes are on the crystal's structure and ground state.", "Without a U, the gap in r²SCAN of a compound with moments on an open d shell can be several times too narrow."]}, "run_times": {"this_property": ["r²SCAN single point with band energies, 5 runs (18 atoms, 192 k-points, spin-polarised): from 37 s (bands at 2 k-points) to 93 s (bands at 320 k-points) on 16 vCPUs (AMD EPYC), summing to 6.3 min.", "BoltzTraP2, band interpolation and Boltzmann transport (18 atoms, 6 bands, 367 irreducible k-points): 5 s on 4 vCPUs (AMD EPYC).", "Together these used 1.7 vCPU-hours."]}}